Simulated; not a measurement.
{"formula": "AgGaSe2", "space_group": "I-42d", "property": "the elastic constants, and the bulk, shear and Young's moduli", "method": {"name": "small strains, starting from the crystal as relaxed in revTPSS", "program": "VASP 6.6.1", "run_in": "revTPSS", "as_run": ["VASP strained the relaxed crystal, in revTPSS."], "in_general": "The cell is strained slightly along each independent direction, its atoms are relaxed, and the elastic constants are read from the stresses, in the ground state's own method and magnetic order. The moduli are Hill's means for a dense polycrystal at 0 K. They say how a perfect crystal gives at first, and nothing of when it yields or breaks. Our DFT code, VASP or ABINIT gives the forces and stresses, and our own scripts fit the constants to them. Outside our DFT code they also relax the atoms, and they correct VASP's stress for its cutoff."}, "notes": ["VASP strained the relaxed crystal, in revTPSS."], "caution": "Some of these results are doubtful; see the notes after them.", "structure": {"cell": {"a": 6.01, "c": 11.033}, "sites": [["Ag", "4a", 0, 0, 0], ["Ga", "4b", 0, 0, 0.5], ["Se", "8d", 0.2796, 0.25, 0.125]], "relaxed_in": "revTPSS", "starting_structure": "a measured one from the Crystallography Open Database"}, "values": {"bulk_modulus_in_GPa": null, "shear_modulus_in_GPa": null, "Young's_modulus_in_GPa": null}, "notes_on_the_results": {"notes": ["Stiffness: a strain of about 1% moves atoms by up to 0.24 Å, too far for the stresses to be taken as linear in it, so there are no reliable elastic constants. The crystal is very soft along that motion, or unstable. Atoms of the site Ag move furthest, one of them roughly along [210], under the strain ε₂ = −1%, ε₅ = +1.5% (x along a and y in the plane of a and b).", "A linear fit to the stresses all the same gives, in GPa, C₁₁ = 65.0, C₁₂ = 34.0, C₁₃ = 43.3, C₃₃ = 61.0, C₄₄ = 1.8, C₆₆ = 25.3 (atoms relaxed under strains of about 1%, x along a and y in the plane of a and b). Hill's mean of those gives a bulk modulus of 48.0 GPa and a shear modulus of 7.1 GPa. These numbers may be far off, and don't count as results."]}, "run_times": {"this_calculation": ["The learned potential PET-OMat, finite-difference Hessian to precondition DFT's relaxation, 4 runs (8 atoms): 11 to 12 s each on 4 vCPUs (AMD EPYC), summing to 47 s.", "VASP, revTPSS relaxation in a fixed cell for the elastic constants, 4 runs (8 atoms, 11×11×11 k-mesh): from 10 min (3 steps) to 98 min (14 steps) on 32 vCPUs, summing to 2.9 h.", "Together these used 93 vCPU-hours."]}}